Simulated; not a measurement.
{"material": "amorphous Sb₆₀S₄₀", "nominal_atomic_percent": {"S": 40.0, "Sb": 60.0}, "how_its_cells_were_made": "A learned potential (a NEP) cooled 6 melts of about 100 atoms (starting temperature 1200 K) at 0.7 K/ps, under 0.3 GPa, and another, PET-MAD, annealed them. VASP, in r²SCAN+rVV10 without spin, then relaxed each glass's atoms and volume at 0 K. The melts were cooled under a load, which was chosen to bring six trial glasses near their measured densities. So fast a quench leaves more disorder than a real glass has, and the composition may really crystallise or unmix.", "cell": "Number 3 of 6. One cell's values scatter about the glass's.", "atoms_in_the_cell": {"S": 40, "Sb": 60}, "structure": {"method": "A learned potential's quench, last relaxed in r²SCAN+rVV10 by our DFT code.", "cubic_cell_side_angstrom": 14.356, "positions_angstrom": {"S": [[4.46, 11.99, 7.78], [11.01, 9.78, 9.56], [0.84, 9.87, 1.98], [13.96, 1.49, 4.86], [4.96, 3.71, 5.08], [0.24, 8.92, 7.39], [7.57, 9.04, 7.27], [12.47, 12.09, 7.57], [0.62, 4.94, 10.79], [13.54, 10.89, 4.71], [8.69, 12.35, 7.74], [12.12, 2.94, 10.42], [4.74, 6.95, 2.89], [9.78, 6.67, 10.91], [12.54, 6.42, 9.07], [12.76, 12.2, 11.86], [13.64, 7.09, 3.67], [0.09, 3.88, 1.99], [0.68, 1.44, 12.31], [11.24, 4.83, 13.74], [7.11, 2.52, 7.84], [10.47, 2.74, 4.95], [14.0, 13.38, 1.86], [14.35, 7.14, 14.2], [3.89, 1.13, 8.69], [0.54, 9.5, 12.0], [2.54, 11.78, 4.77], [11.24, 8.72, 13.38], [6.95, 14.2, 10.05], [7.35, 11.49, 4.48], [9.03, 12.74, 12.33], [6.36, 10.23, 10.24], [9.65, 4.3, 8.32], [3.82, 8.57, 7.82], [11.0, 0.83, 7.85], [0.58, 1.83, 8.47], [1.41, 12.94, 10.16], [2.49, 4.09, 13.71], [10.75, 6.14, 5.56], [1.69, 4.62, 5.16]], "Sb": [[4.96, 13.82, 11.43], [3.57, 10.05, 13.45], [9.75, 2.14, 1.15], [4.84, 7.06, 11.26], [9.45, 0.7, 5.92], [6.9, 7.49, 5.49], [1.8, 5.24, 8.62], [6.0, 3.14, 1.41], [10.19, 6.78, 8.36], [14.23, 11.23, 13.58], [2.19, 3.17, 11.43], [10.59, 12.23, 9.24], [5.61, 13.37, 1.91], [0.9, 6.24, 1.91], [2.5, 7.81, 9.72], [12.46, 6.64, 12.62], [8.42, 3.68, 11.93], [5.74, 9.38, 3.62], [2.28, 0.82, 6.87], [12.38, 9.79, 6.66], [11.16, 5.09, 1.83], [8.99, 13.83, 2.07], [9.55, 8.13, 3.66], [7.76, 7.2, 0.15], [4.6, 6.41, 6.94], [3.21, 3.85, 3.34], [2.06, 12.21, 7.18], [10.65, 12.89, 14.2], [12.57, 0.73, 2.95], [6.02, 0.27, 7.8], [6.48, 6.02, 9.16], [13.79, 3.95, 4.4], [7.93, 9.62, 1.71], [4.89, 7.23, 0.49], [8.96, 4.54, 5.76], [8.42, 5.69, 2.51], [11.92, 3.1, 7.97], [4.15, 11.3, 10.14], [4.78, 4.81, 13.22], [6.54, 2.11, 4.1], [13.0, 11.04, 2.02], [1.33, 9.64, 4.44], [11.68, 1.2, 13.61], [4.63, 14.34, 4.47], [7.51, 1.71, 13.81], [6.77, 12.63, 13.39], [14.18, 10.98, 10.13], [14.02, 0.43, 10.31], [4.07, 1.1, 0.6], [3.5, 11.44, 1.6], [6.21, 3.28, 10.02], [10.18, 1.5, 11.13], [2.47, 1.08, 2.99], [13.95, 6.48, 7.11], [9.64, 9.01, 11.52], [2.38, 12.74, 13.62], [6.36, 9.93, 12.68], [10.87, 13.17, 4.16], [11.94, 7.9, 2.02], [8.99, 10.56, 5.95]]}}, "density": {"method": "The volume that VASP's r²SCAN+rVV10 gave after the learned potential's quench.", "known_error": "It was about 4% under the measured density in 32 chalcogenide glasses and films.", "g_per_cm3": 4.82}, "thermal_conductivity": {"method": "Calculated by the harmonic theory of Allen and Feldman, in r²SCAN+rVV10 without spin, by our plane-wave PAW DFT code. That relaxed the cell's atoms again at its volume, to 0.003 eV/Å, and found its force constants by perturbation theory, at 300 eV and Γ. They were interpolated to 4×4×4 wavevectors, with the long-ranged forces of the Born charges. A mode's diffusivity sums its couplings to the others by the heat flux, and we gave that sum's delta function a Gaussian's standard deviation of 0.41 meV, which is four spacings of the lower half of the modes. The modes have Bose–Einstein statistics, and the structure is frozen at every temperature. Anharmonicity, the long free paths of sound waves, any electrons' heat and a film's interfaces are left out.", "known_error": "It usually reads low, and it failed its check on changes. For about 35 chalcogenide glasses and films at room temperature, it gave a median of about 0.75 of the measured value, and 0.6 to 1.15 for eight in ten. Most bulk selenides read about 0.7, as did Ge₂Sb₂Te₅, the best-measured film, while one laboratory's films and two Te-rich glasses mostly read high. It followed the changes among bulk Ge–Ga–Se glasses, but among like tellurides it did worse than assuming none. Other temperatures are unchecked, and many such glasses soften or crystallise below 600 K.", "at_300_k_w_per_m_k": 0.158, "along_x_y_and_z_at_300_k_w_per_m_k": [0.153, 0.146, 0.177], "by_temperature_w_per_m_k": {"100 K": 0.138, "150 K": 0.149, "200 K": 0.154, "250 K": 0.157, "300 K": 0.158, "400 K": 0.16, "500 K": 0.161, "600 K": 0.162}}, "dielectric_response": {"method": "Perturbation theory in r²SCAN+rVV10 by our DFT code, on one shifted k-point, with the ions' part from the harmonic modes at Γ. One soft mode can dominate that part in a cell.", "known_error": "These weren't checked against measurements, and defect levels in a quenched cell's gap can inflate them. In 99 chalcogenide cells the electronic constant was a median 6% above that of a method in VASP, and the static one 9%. In this cell, the program warned that the k-points may be too few for this response.", "electronic_dielectric_constant": 12.7, "static_dielectric_constant": 24.1, "mean_born_charges_e": {"S": -2.39, "Sb": 1.59}}, "run_times": ["r²SCAN+rVV10 relaxation, perturbation theory with a field and Allen–Feldman sums in our DFT code (100 atoms): 696 s on 16 vCPUs (AMD EPYC)."]}